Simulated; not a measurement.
{"material": "amorphous Si₇₃Al₂₇ oxide", "family": "silicate glasses and oxynitrides", "design": {"base": "Si", "second": "Al", "second_percent": 27, "third": null, "third_percent": 0, "fourth": null, "fourth_percent": 0, "nitrogen": 0}, "nominal_atomic_percent": {"Al": 9.42, "O": 65.1, "Si": 25.48}, "method": "One cell of this glass, which learned potentials quenched from the melt and DFT then relaxed. One cell's values scatter about the glass's. Springs kept the hot anions from pairing. So fast a quench leaves more disorder than a real glass has, and the composition may really crystallise or unmix. VASP then calculated the cells in r²SCAN+rVV10 at one k-point, without spin. A cell counts as relaxed if no force is over 0.15 eV/Å. A learned potential proposes how the ions follow a strain or a field, and directions in which it slides are pinned. That can leave one cell's modulus a fifth too high. The moduli are Voigt's averages, an upper bound. Neighbours are counted within 1.32 times the cation's usual distance to its three nearest anions, and their means are over the cations. The mean bond length averages each kind of bond's median. The formation energy is from the elements' crystals and molecules, whose runs had their own cutoff and k-meshes, with no correction. The electrons' responses are plain r²SCAN's. The spectrum is of independent electrons on a finer mesh, with the empty bands raised by HSE06's shift. Tauc's line is fitted where α is 30,000 to 200,000 per cm, and no gap is given where it ends well below the cells' lowest transitions. The index is at 633 nm, from ε∞ in a finite field, with that spectrum's dispersion.", "check_against_measurements": {"summary": "Against measurements on dense films and bulk glasses of oxides and oxynitrides, this method's mean error, and its root-mean-square error in a change, were: density 1% low and 5% (45 cases); Young's modulus 18% low and 21% (29 cases); index 1% high and 3% (34 cases); dielectric constant κ 3% low and 37% (76 cases); Tauc gap 13% low and 23% (31 cases, and 1 with no value). Over amorphous materials of all sorts, they were 1% high and 2% for 50 bond lengths, and 1% high and 13% for 53 coordination numbers. No formation energy or thermal conductivity was compared.", "properties": {"density": {"bar": "met", "least_change_taken_as_resolved": "12%"}, "Young's modulus": {"bar": "missed, with an error in a change of 21% (23% among films), against a bar of 11% and 64% for predicting no change", "least_change_taken_as_resolved": "26%"}, "refractive index": {"bar": "missed, with an error in a change of 4.1% among films, against a bar of 3.5% and 19% for predicting no change", "least_change_taken_as_resolved": "7%"}, "dielectric constant κ": {"bar": "missed, with an error in a change of 37% (45% among films), against a bar of 15% and 90% for predicting no change", "least_change_taken_as_resolved": "57%"}, "Tauc gap": {"bar": "missed, with an error in a change of 23%, against a bar of 9% and 39% for predicting no change", "least_change_taken_as_resolved": "26%"}, "mean bond length": {"bar": "missed, with an error in a change of 2.7% among films, against a bar of 2% and 22% for predicting no change", "least_change_taken_as_resolved": "4%"}, "mean coordination number": {"bar": "missed, with an error in a change of 13% (15% among films), against a bar of 10% and 69% for predicting no change", "least_change_taken_as_resolved": "17%"}}}, "atoms_in_the_cell": {"Al": 10, "O": 67, "Si": 26}, "density_g_per_cm3": 2.386, "youngs_modulus_gpa": 76.762, "mean_coordination": 4.0, "mean_bond_length_angstrom": 1.652, "formation_energy_ev_per_atom": -3.02, "static_dielectric_constant": 4.812, "refractive_index": 1.505, "tauc_gap_ev": 6.825, "bulk_modulus_gpa": 48.787, "shear_modulus_gpa": 31.008, "electronic_dielectric_constant": 2.241, "hse06_gap_between_levels_at_gamma_ev": 6.449, "failures": [], "structure_from_the_learned_potential": {"cubic_cell_side_angstrom": 11.347, "positions_angstrom": {"Al": [[10.924, 8.662, 0.303], [5.343, 4.693, 1.418], [8.456, 3.816, 8.988], [6.014, 7.288, 1.447], [7.614, 10.924, 3.226], [10.054, 8.429, 6.931], [7.785, 7.848, 5.37], [5.696, 5.581, 5.68], [10.871, 1.086, 8.215], [9.893, 5.685, 6.812]], "O": [[10.515, 1.22, 0.457], [7.027, 5.018, 4.783], [7.172, 8.128, 0.551], [5.001, 8.197, 2.47], [4.192, 10.69, 2.957], [4.543, 5.506, 9.247], [8.583, 2.482, 5.073], [8.856, 7.074, 6.557], [8.929, 4.512, 3.226], [3.455, 0.972, 9.126], [6.187, 3.243, 1.033], [9.135, 9.512, 10.778], [0.2, 4.685, 10.608], [4.545, 1.538, 4.471], [5.627, 9.857, 6.925], [0.494, 0.532, 2.513], [3.032, 0.825, 6.548], [5.39, 1.143, 10.989], [0.125, 0.476, 5.015], [3.913, 7.992, 9.949], [1.896, 4.731, 3.897], [8.309, 2.647, 7.72], [1.199, 5.683, 1.575], [10.041, 9.338, 8.411], [2.16, 5.978, 6.164], [4.186, 8.931, 4.893], [5.064, 6.217, 0.342], [9.738, 0.668, 6.758], [9.62, 0.46, 9.524], [2.556, 5.89, 10.795], [7.605, 10.402, 8.618], [1.075, 5.0, 8.218], [9.17, 3.02, 10.341], [10.606, 9.51, 5.704], [7.178, 0.587, 6.453], [7.068, 4.729, 9.333], [1.682, 3.175, 1.683], [3.822, 1.687, 1.9], [11.183, 6.941, 7.014], [6.12, 7.403, 5.845], [8.077, 9.388, 6.232], [9.841, 4.886, 8.449], [11.258, 2.691, 8.688], [6.453, 9.869, 3.982], [2.034, 1.838, 4.201], [3.132, 3.434, 5.873], [1.851, 7.576, 8.385], [0.353, 7.318, 10.977], [5.669, 4.67, 7.096], [8.12, 7.165, 3.8], [6.622, 5.731, 2.226], [6.253, 0.921, 2.368], [4.114, 7.802, 7.332], [0.367, 10.159, 0.443], [10.839, 2.726, 3.746], [8.964, 11.206, 4.286], [10.14, 4.531, 5.596], [1.0, 0.248, 8.139], [3.756, 4.65, 2.041], [3.014, 9.978, 8.243], [5.177, 2.94, 9.009], [4.261, 5.568, 4.763], [3.418, 2.856, 10.968], [7.88, 1.216, 0.285], [8.108, 10.325, 1.728], [9.725, 8.229, 1.451], [1.798, 0.954, 0.306]], "Si": [[9.054, 10.196, 9.307], [7.125, 10.416, 7.044], [5.634, 4.47, 8.656], [4.646, 0.882, 2.994], [8.365, 1.699, 6.467], [9.269, 1.544, 10.879], [4.982, 8.544, 6.23], [1.03, 5.915, 11.322], [6.415, 1.683, 0.79], [2.66, 2.181, 0.886], [2.877, 4.91, 5.176], [4.372, 1.963, 9.982], [1.321, 6.389, 7.446], [2.594, 0.192, 8.002], [4.962, 9.377, 3.528], [9.622, 3.588, 4.404], [2.173, 4.609, 2.316], [0.517, 1.469, 3.817], [3.179, 1.901, 5.343], [8.436, 9.013, 0.911], [4.008, 6.426, 10.428], [10.153, 10.988, 5.342], [0.439, 0.322, 0.922], [7.737, 5.613, 3.492], [3.219, 8.421, 8.53], [11.292, 4.235, 9.076]]}}, "structure_relaxed_by_dft": {"cubic_cell_side_angstrom": 11.298, "positions_angstrom": {"Al": [[10.853, 8.629, 0.275], [5.31, 4.653, 1.421], [8.415, 3.828, 8.954], [5.98, 7.234, 1.44], [7.557, 10.878, 3.216], [10.016, 8.394, 6.888], [7.751, 7.838, 5.326], [5.691, 5.562, 5.649], [10.813, 1.067, 8.172], [9.855, 5.662, 6.771]], "O": [[10.49, 1.229, 0.459], [7.046, 5.01, 4.778], [7.156, 8.042, 0.539], [4.966, 8.158, 2.446], [4.144, 10.651, 2.953], [4.482, 5.455, 9.199], [8.552, 2.477, 5.03], [8.819, 7.045, 6.502], [8.918, 4.509, 3.186], [3.427, 0.989, 9.081], [6.164, 3.214, 1.027], [9.11, 9.452, 10.739], [0.191, 4.636, 10.574], [4.559, 1.551, 4.465], [5.584, 9.822, 6.892], [0.515, 0.498, 2.505], [3.028, 0.805, 6.513], [5.358, 1.102, 10.946], [0.118, 0.509, 5.013], [3.908, 7.951, 9.938], [1.869, 4.714, 3.901], [8.257, 2.671, 7.679], [1.167, 5.68, 1.584], [10.003, 9.306, 8.365], [2.184, 5.977, 6.149], [4.134, 8.871, 4.877], [5.04, 6.157, 0.343], [9.672, 0.662, 6.734], [9.582, 0.458, 9.486], [2.524, 5.857, 10.76], [7.56, 10.355, 8.594], [1.082, 4.974, 8.184], [9.12, 3.019, 10.298], [10.566, 9.466, 5.657], [7.121, 0.607, 6.431], [7.036, 4.766, 9.288], [1.653, 3.166, 1.676], [3.819, 1.704, 1.898], [11.141, 6.916, 6.976], [6.098, 7.374, 5.809], [8.045, 9.363, 6.207], [9.802, 4.875, 8.407], [11.207, 2.667, 8.634], [6.404, 9.821, 3.982], [2.051, 1.828, 4.173], [3.117, 3.426, 5.87], [1.842, 7.549, 8.374], [0.302, 7.27, 10.892], [5.636, 4.638, 7.053], [8.081, 7.165, 3.751], [6.583, 5.689, 2.226], [6.232, 0.903, 2.37], [4.114, 7.749, 7.332], [0.372, 10.109, 0.411], [10.809, 2.718, 3.691], [8.917, 11.169, 4.253], [10.126, 4.503, 5.567], [0.984, 0.223, 8.096], [3.724, 4.628, 2.045], [3.018, 9.934, 8.224], [5.211, 2.914, 8.986], [4.263, 5.535, 4.721], [3.423, 2.871, 10.921], [7.853, 1.187, 0.281], [8.029, 10.266, 1.717], [9.7, 8.199, 1.474], [1.816, 0.95, 0.296]], "Si": [[9.014, 10.149, 9.273], [7.081, 10.384, 7.018], [5.609, 4.454, 8.617], [4.625, 0.885, 2.991], [8.315, 1.712, 6.432], [9.239, 1.544, 10.837], [4.949, 8.498, 6.209], [0.995, 5.886, 11.278], [6.389, 1.651, 0.788], [2.655, 2.191, 0.882], [2.875, 4.896, 5.16], [4.363, 1.954, 9.941], [1.324, 6.369, 7.422], [2.579, 0.185, 7.966], [4.912, 9.33, 3.517], [9.601, 3.577, 4.363], [2.139, 4.6, 2.318], [0.533, 1.461, 3.789], [3.183, 1.897, 5.328], [8.397, 8.951, 0.924], [3.978, 6.376, 10.393], [10.103, 10.947, 5.311], [0.458, 0.314, 0.909], [7.723, 5.602, 3.463], [3.216, 8.381, 8.522], [11.244, 4.208, 9.035]]}}, "run_times": ["melt and quench on the learned potential PET-MAD-S 1.6 (with VASP's single points, to correct its pressure) (103 atoms): 8,175 s on 4 vCPUs (AMD EPYC).", "r²SCAN+rVV10 relaxation in VASP, 6 runs (98 to 103 atoms): 189 to 443 s each on 16 vCPUs (AMD EPYC, Intel Xeon).", "r²SCAN response to a field in VASP, 4 runs (98 to 103 atoms): 607 to 1,367 s each on 16 vCPUs (AMD EPYC, Intel Xeon).", "r²SCAN+rVV10 force constants in VASP, 4 runs (98 to 103 atoms): 367 to 532 s each on 16 vCPUs (AMD EPYC, Intel Xeon).", "r²SCAN+rVV10 elastic constants in VASP, 6 runs (98 to 103 atoms): 627 to 1,026 s each on 16 vCPUs (AMD EPYC, Intel Xeon).", "HSE06 levels in VASP, 4 runs (98 to 103 atoms): 103 to 139 s each on 16 vCPUs (AMD EPYC, Intel Xeon).", "r²SCAN optical spectrum in VASP, 4 runs (98 to 103 atoms): 355 to 432 s each on 16 vCPUs (Intel Xeon).", "melt and quench on the learned potential PET-MAD-S 1.6, 5 runs (98 to 103 atoms): 3,078 to 7,150 s each on 4 vCPUs (AMD EPYC, Intel Xeon).", "r²SCAN response to a field in VASP (again, by damped steps, as the Born charges had missed their sum rule), 3 runs (98 to 103 atoms): 985 to 2,773 s each on 16 vCPUs (AMD EPYC, Intel Xeon)."]}